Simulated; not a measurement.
{"material": "amorphous Si₄₉H₂₄N₁₅C₁₂ at 2.322 g/cm³", "nominal_atomic_percent": {"C": 12.0, "H": 24.0, "N": 15.0, "Si": 49.0}, "how_its_cells_were_made": "Learned potentials (NEPs) cooled 6 melts of about 119 atoms (starting temperature 3200 to 4000 K) at 7 to 35 K/ps, at the stated density. Of several coolings of each, the amorphous one of lowest energy was annealed by the learned potential PET-MAD. The amorphous ones were 3 from NEP89 and 2 from the NEP fitted to PBEsol. VASP, in r²SCAN+rVV10 without spin, then relaxed each glass's atoms at 0 K. Springs hindered gas molecules from forming while it was hot. The density is an input. So fast a quench leaves far more dangling bonds than a real film has, and the composition may really crystallise or unmix.", "remarks": ["Some of these results are doubtful; see the notes after them."], "cells": 5, "density": {"method": "It's an input.", "g_per_cm3": 2.32}, "pressure": {"method": "The static pressure at that density, in r²SCAN+rVV10 by our DFT code.", "known_error": "It was within 1.5 GPa of VASP's in 19 films. It depends on the quench, and isn't a prediction of a deposited film's stress.", "gpa": 0.0}, "thermal_conductivity": {"method": "Calculated by the harmonic theory of Allen and Feldman, in r²SCAN+rVV10 without spin, by our plane-wave PAW DFT code. That relaxed each cell's atoms again at its volume, to 0.003 eV/Å, and found its force constants by perturbation theory, at 500 eV and the k-point (¼, ¼, ¼). They were interpolated to 4×4×4 wavevectors, with the long-ranged forces of the Born charges. Those forces are left out in cells 1, 3 and 4, and the levels there are smeared by 0.05 eV. A mode's diffusivity sums its couplings to the others by the heat flux, and we gave that sum's delta function a Gaussian's standard deviation of 1.3 to 1.5 meV, which is four spacings of the lower half of the modes. The modes have Bose–Einstein statistics, and the structure is frozen at every temperature. Anharmonicity, the long free paths of sound waves, any electrons' heat and a film's interfaces are left out.", "known_error": "It failed its check, and can read far too low. For 17 films of silicon nitride, silicon and carbon at room temperature, it gave a median 0.7 of the measured value, and 0.4 to 1.0 for eight in ten. It told them apart no better than one constant does. Hydrogenated silicon came out at a third of the measured value, and a bulk diamond-like carbon at under a tenth. Three carbon films read 0.8 to 1.5 at room temperature, and 0.4 to 0.9 at 100 K.", "numerical_tests": "In tests on ten networks' cells, more k-points moved the value at 300 K by 1% or less, and the Born charges' forces by up to 3%. Twice the atoms raised silicon's by 11%. VASP's force constants, with our own sum, agreed within about 1% in one cell.", "cautions": ["Some of these results are doubtful; see the notes after them."], "at_300_k_w_per_m_k": 0.713, "its_standard_error_over_the_cells": 0.03, "by_cell_at_300_k_w_per_m_k": {"1": 0.673, "2": 0.796, "3": 0.635, "4": 0.725, "5": 0.736}, "thermal_diffusivity_at_300_k_mm2_per_s": 0.38, "by_temperature_w_per_m_k": {"100 K": 0.362, "150 K": 0.509, "200 K": 0.605, "250 K": 0.669, "300 K": 0.713, "400 K": 0.768, "500 K": 0.799, "600 K": 0.818}, "notes_on_the_results": {"cautions": ["In cells 1, 2, 4 and 5, halving or doubling the Gaussian changes the value at 100 K by 11 to 17%.", "Cell 4: Its response to a field was very uneven, or off by over 10% by the program's estimate, so it was run again without the field."]}}, "minimum_thermal_conductivity": {"method": "Cahill and Pohl's formula, for comparison, with the speeds of sound from Voigt's averages of VASP's r²SCAN+rVV10 elastic constants. For those a learned potential proposed how the ions follow a strain.", "known_error": "For 17 films, the value at 300 K was a median 0.75 of the measured one, and 0.55 to 1.5 for eight in ten. It told them apart no better than one constant does.", "longitudinal_and_transverse_speeds_km_per_s": [7.94, 4.67], "at_300_k_w_per_m_k": 1.4, "at_high_temperature_w_per_m_k": 1.8}, "thermodynamics": {"method": "Our harmonic sums over the same r²SCAN+rVV10 modes of our DFT code, at constant volume.", "known_error": "They weren't checked against measurements. They leave out anharmonicity, expansion, the glass transition and the configurational entropy.", "heat_capacity_j_per_g_k": {"100 K": 0.254, "150 K": 0.429, "200 K": 0.581, "250 K": 0.707, "300 K": 0.81, "400 K": 0.96, "500 K": 1.06, "600 K": 1.13}, "vibrational_entropy_at_300_k_j_per_k_and_mole_of_atoms": 12.3, "zero_point_energy_mev_per_atom": 127.0}, "vibrations": {"method": "Our sums over the same harmonic r²SCAN+rVV10 modes and Allen–Feldman diffusivities of our DFT code, with the cells pooled. A participation ratio is 1 where all atoms share a mode's energy equally.", "known_error": "They weren't checked against measurements. In four cells of various glasses, VASP's wavenumbers agreed within about 5 cm⁻¹ (root mean square). So small a cell describes the lowest band poorly, and overstates a localised mode's participation ratio.", "columns": ["per cent of the modes", "their mean diffusivity in mm²/s", "per cent of the conductivity at 300 K", "their mean participation ratio at Γ", "per cent of the infrared intensity at Γ, by the Born charges of cells 2 and 5"], "by_wavenumber_per_cm": {"0 to 200": [14.2, 0.725, 45.9, 0.31, 0.7], "200 to 400": [24.4, 0.41, 39.2, 0.37, 3.2], "400 to 600": [19.3, 0.188, 11.1, 0.26, 7.0], "600 to 800": [14.5, 0.079, 2.2, 0.13, 38.6], "800 to 1000": [13.8, 0.086, 1.5, 0.12, 33.2], "1000 to 1200": [2.8, 0.015, 0.0, 0.04, 1.5], "1200 to 1400": [1.7, 0.004, 0.0, 0.03, 0.2], "1400 to 1600": [1.4, 0.007, 0.0, 0.04, 1.5], "1600 to 1800": [0.2, 0.025, 0.0, 0.01, 5.7], "1800 to 2000": [0.3, 0.009, 0.0, 0.01, 2.0], "2000 to 2200": [2.5, 0.003, 0.0, 0.01, 4.2], "2200 to 2400": [1.5, 0.003, 0.0, 0.01, 2.2], "2400 to 2600": [0.1, 0.0, 0.0, 0.01, 0.0], "2800 to 3000": [0.7, 0.001, 0.0, 0.01, 0.0], "3000 to 3200": [2.7, 0.001, 0.0, 0.02, 0.0]}}, "notes_on_the_results": {"remarks": ["1 of the 6 melts ended with crystallites or stacked layers, and is left out.", "The cells together hold free molecules, which a real film might lose: 2 CH4."]}, "run_times": ["r²SCAN+rVV10 relaxation, perturbation theory and Allen–Feldman sums in our DFT code, 3 runs (118 to 123 atoms): 460 to 766 s each on 16 vCPUs (AMD EPYC).", "r²SCAN+rVV10 relaxation, perturbation theory with a field and Allen–Feldman sums in our DFT code, 3 runs (118 to 123 atoms): 736 to 926 s each on 16 vCPUs (AMD EPYC)."]}